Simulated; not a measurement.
{"step": "CH3OH* → CH2OH* + H*", "face": "TiN(100)", "about": "Part of a network of reactions for the thermal atomic layer deposition of TiN on itself. The slab was cut from the crystal at rev-vdW-DF2's lattice (a = 4.230 Å), and is 6.4 Å thick, with its lowest 50% of atoms held and N and Ti outermost. In rev-vdW-DF2 it had the lowest surface energy of 6 endings with the film's own formula, of 6 low-index faces that aren't polar, each in its smallest cell. In rev-vdW-DF2's tests of this slab with Cl, CO and an adatom, a finer k-mesh than the energies' moved an energy of adsorption by up to 0.03 eV (1.4%), a wider cell (where the site was the same) by 0.010 eV (0.5%), and more held layers by 0.12 eV (6.2%), where the percentages are of those energies' mean size. Its low work function can bring the program's warning of density in the vacuum, but 7.5 Å more vacuum moved the energies of NH₃, NH₂ and Br by under 0.001 eV (0.1% of their binding). Vibrations are taken on a rigid slab, so by the reduced mass the stretch of a bond to one of its N, other than H's, can be a quarter or more too low.", "method": "Plane-wave PAW DFT in our DFT code. rev-vdW-DF2 made the structures and vibrations, from starts that learned potentials proposed, and r²SCAN+rVV10, optB88-vdW and RPBE are single points on those structures. optB88-vdW is close kin to rev-vdW-DF2, so their agreement shows little, and RPBE has no dispersion, so it binds large fragments too weakly. A star marks what is adsorbed. Each fragment is alone in its cell on a clean face, where a film that grows is crowded and rough. Energies are electronic, with no zero-point energy unless they say so. The slab is Ti48N48, with its lowest 48 atoms held, in a cell of 1.07 nm² by 22.5 Å, with a dipole correction. Its k-mesh is 2×2 shifted for structures and 3×3 for energies, which are extrapolated from a Gaussian smearing of 0.2 eV. Each energy had a search for lower electronic states. rev-vdW-DF2's also tested for a magnet, and the other methods have spin only where it found one. Wavenumbers are with the slab held still, so by the reduced mass the stretch of a bond to one of its atoms is too low, by up to about half where that atom is much the lighter. Reactants and products are each at their lowest found, and apart, from runs that aren't among those timed here. Free molecules and solids were relaxed in rev-vdW-DF2 too, in cells and meshes of their own, and each method has one cutoff for them and the slab. Atoms count as bonded within 1.22 times the sum of their covalent radii plus 0.1 Å, and hollows of different stacking aren't told apart.", "search": "The learned potential PET-MAD began 18 scans and 40 guesses with the bonds half made, and refined the lowest, which it also tried at 24 other places. Another learned potential climbed from 32 copies of the lowest tops. DFT tried 1 of the lowest paths, and a lower one may exist. Moves between sites and conformers are taken to be faster than the step. One calculator jumped between all these structures, which is the likely cause of any warning on its trajectory's energy.", "known_errors": ["Against 15 barriers of small molecules on Ru, Rh, Ir and NiAl, derived from measurements (three are those of functionals that match molecular beams, one of them RPBE), the mean absolute error was 0.41 eV (46% of the mean size) in rev-vdW-DF2, 0.50 (55%) in r²SCAN+rVV10, 0.35 (39%) in optB88-vdW and 0.16 (18%) in RPBE. On average rev-vdW-DF2 put the 7 from the gas 0.56 eV (77%) too low, the 5 splittings on the surface 0.29 eV (31%) too low and the 3 recombinations 0.28 eV (22%) too high. In rev-vdW-DF2, 29 differences between them of over 0.2 eV (0.87 on average) were 58% off, and 86% had the right sign. So rev-vdW-DF2 missed our pass mark (0.2 eV and 25%, with differences under 50% off and 85% right in sign). RPBE met it. Trends between faces are barely tested. No measured case had a halogen, a precursor or a large ligand, or was on Mo or a silicide.", "A random 162 steps were searched again on PET-MAD alone, about three times as hard and from another seed. In rev-vdW-DF2 its top was over 0.1 eV lower (about 14% of a typical barrier) in 24, and that much higher in 11. Only 10 of the lower ones were converged saddles that lead to the products, and those were at most 0.5 eV lower.", "As a test of the program alone, VASP made r²SCAN+rVV10 single points on the same structures for 1099 steps of smaller fragments without spin. Its barriers differed from our DFT code's by a mean 0.004 eV (0.6% of their mean size), and by at most 0.03."], "outcome": "The top is a saddle that was converged on DFT's forces, with a negative curvature along its mode. DFT relaxations from its two sides gave the structures before and after it. Those could stop at 0.05 eV/Å, so either may be a shelf and no true minimum.", "top_above_the_reactants_eV": {"rev-vdW-DF2": 1.54, "r²SCAN+rVV10": 1.53, "optB88-vdW": 1.59, "RPBE": 1.73, "range": "0.20 eV, 13% of their mean size (0.06 eV without RPBE)"}, "top_above_the_free_molecule_eV": {"rev-vdW-DF2": 0.81, "r²SCAN+rVV10": 0.69, "optB88-vdW": 0.8, "RPBE": 1.59, "range": "0.90 eV, 93% of their mean size (0.12 eV without RPBE)", "signs": "agree"}, "reaction_energy_eV": {"rev-vdW-DF2": 1.01, "r²SCAN+rVV10": 0.78, "optB88-vdW": 0.9, "RPBE": 1.09, "range": "0.31 eV, 33% of their mean size (0.23 eV without RPBE)", "signs": "agree"}, "rates": {"about": "By transition-state theory, at kT/h over the highest in free energy of the top and the two sides, with no tunnelling, diffusion or count of equivalent paths. Where two fragments meet, a constant is per site, and is to be multiplied by both coverages. The adsorbate's atoms vibrate harmonically on a rigid slab, with imaginary modes and those under 50 cm⁻¹ raised to that, which understates the entropy of what is loosely bound.", "°C": [200, 300, 400], "forward": {"rev-vdW-DF2_zero_point_change_to_the_top_eV": -0.15, "rev-vdW-DF2_prefactor_over_the_top_at_300_°C_per_s": "6.0e+11", "log10_rate_constant_per_s": {"rev-vdW-DF2": [-3.0, -0.4, 1.4], "r²SCAN+rVV10": [-3.0, -0.4, 1.4], "optB88-vdW": [-3.6, -0.9, 1.0], "RPBE": [-5.1, -2.1, 0.0], "range": [2.1, 1.7, 1.4], "range_without_RPBE": [0.6, 0.5, 0.4]}}, "backward": {"rev-vdW-DF2_zero_point_change_to_the_top_eV": 0.04, "rev-vdW-DF2_prefactor_over_the_top_at_300_°C_per_s": "5.0e+12", "log10_rate_constant_per_s": {"rev-vdW-DF2": [6.6, 7.7, 8.4], "r²SCAN+rVV10": [4.3, 5.8, 6.8], "optB88-vdW": [4.8, 6.2, 7.2], "RPBE": [5.4, 6.7, 7.6], "range": [2.3, 1.9, 1.6], "range_without_RPBE": [2.3, 1.9, 1.6]}}, "from_the_gas": {"about": "Of an ideal gas that is trapped at every collision, and then either leaves or takes this step, on 15 sites a nm².", "collisions_per_site_and_s_at_10_Pa": [14000.0, 13000.0, 12000.0], "log10_chance_per_collision": {"rev-vdW-DF2": [-12.3, -10.8, -9.8], "r²SCAN+rVV10": [-11.0, -9.8, -8.9], "optB88-vdW": [-12.2, -10.8, -9.7], "RPBE": [-20.6, -17.7, -15.6], "range": [9.6, 7.9, 6.7], "range_without_RPBE": [1.3, 1.0, 0.9]}}}, "in_rev-vdW-DF2": {"apart": {"CH3OH*": "O to 1 Ti", "CH2OH*": "C to 1 Ti; O to 1 Ti", "H*": "H to 1 Ti"}, "along_the_path": {"before": {"eV_against_the_top_on_the_structures_mesh": -1.55, "parting_C1–H4_Å": 1.1, "bonded": "O to 1 Ti"}, "top": {"eV_against_the_top_on_the_structures_mesh": 0.0, "parting_C1–H4_Å": 1.53, "bonded": "C to 1 Ti; H to 1 N and 1 Ti; O to 1 Ti"}, "after": {"eV_against_the_top_on_the_structures_mesh": -0.14, "parting_C1–H4_Å": 2.18, "bonded": "C to 1 Ti; H to 1 N; O to 1 Ti"}}, "at_the_top": {"bonds_to_the_slab_Å": {"C1–Ti(s)": [2.5], "H4–N(s)": [1.2], "H4–Ti(s)": [1.95], "O5–Ti(s)": [2.27]}, "own_bonds_Å": {"C1–H2": 1.1, "C1–H3": 1.1, "C1–O5": 1.49, "O5–H6": 0.97}, "bader_charge_e": -0.16, "bader_charges_e": {"C1": 0.04, "H2": -0.01, "H3": 0.01, "H4": 0.33, "O5": -1.07, "H6": 0.55}, "work_function_eV": {"clean": 3.17, "with_it": 2.94}, "d_band_centre_of_the_bonded_atoms_when_clean_eV": 0.79, "largest_move_of_a_slab_atom_Å": 0.11, "wavenumbers_cm-1": "778i 134 156 198 277 346 447 656 846 1049 1117 1155 1242 1393 1605 2926 2989 3670", "structure_Å": "C1 0.00 0.00 2.22; H2 -0.54 0.56 3.00; H3 1.04 -0.13 2.55; H4 -0.86 0.40 1.02; O5 -0.60 -1.36 2.11; H6 -1.34 -1.44 2.73; Ti(s) 0.73 0.71 -0.06; N(s) -1.47 0.31 -0.01; Ti(s) -1.00 -1.86 -0.08"}}, "notes": ["No barrier was sought between the gas and its adsorbed state."], "run_times": ["a search for a fragment's poses with the learned potential PET-MAD (102 atoms): 117 s on 16 vCPUs (Intel Xeon).", "a search for a step's saddles with the learned potential PET-MAD (102 atoms): 1,365 s on 16 vCPUs (AMD EPYC).", "rev-vdW-DF2 search for a saddle and its ends in our DFT code, with the learned potential PET-MAD choosing the steps (102 atoms): 396 s on 16 vCPUs (AMD EPYC).", "rev-vdW-DF2 relaxation of a slab in our DFT code (96 atoms): 72 s on 16 vCPUs (Intel Xeon).", "rev-vdW-DF2 single point on a slab in our DFT code, with a search for lower electronic states, 3 runs (96 to 102 atoms): 50 to 444 s each on 16 vCPUs (AMD EPYC, Intel Xeon).", "r²SCAN+rVV10 single point on a slab in our DFT code, with a search for lower electronic states, 2 runs (96 to 102 atoms): 131 to 294 s each on 16 vCPUs (AMD EPYC, Intel Xeon).", "optB88-vdW single point on a slab in our DFT code, with a search for lower electronic states, 2 runs (96 to 102 atoms): 57 to 105 s each on 16 vCPUs (Intel Xeon).", "RPBE single point on a slab in our DFT code, with a search for lower electronic states, 2 runs (96 to 102 atoms): 47 to 49 s each on 16 vCPUs (AMD EPYC, Intel Xeon).", "searches for saddles and their ends with a learned potential, and not DFT (102 atoms): 29 s on one shared H100.", "rev-vdW-DF2 force constants of an adsorbate by finite differences in our DFT code (102 atoms): 1,085 s on 16 vCPUs (Intel Xeon)."]}